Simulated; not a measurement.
{"formula": "Gd2CI2", "space_group": "P-3m1", "property": "relaxed structure and formation energy", "method": {"name": "r²SCAN+rVV10", "program": "dft", "known_error": "On layered crystals in our tests, it missed measured formation enthalpies by 0.08 eV per atom and volumes by 1.9% on average. Its competing phases and elements may have used any of our builds. Put on one zero, their energies agreed within 0.13 meV per atom in nine of ten, but about one magnetic run in fifty ended in another state."}, "notes": ["The values with spin–orbit coupling rest on a further run, with no atom moved and the spins started along c. All the others leave it out.", "The hull is built from a list of measured and predicted phases of these elements, in the same method. Most of those were relaxed by a learned potential and then loosely by DFT, which in a few left the potential's cell as it was.", "Our list of phases has no other structure of this formula, so none was compared.", "Its gap is called direct or indirect in the zone of the magnetic cell, which is twice as large as the crystal's primitive cell and folds its bands.", "With spin–orbit coupling a gap in r²SCAN+rVV10 is usually too narrow, so it needn't be nearer the real one than the gap without.", "r²SCAN+rVV10 can choose the wrong magnetic order, or give one to a crystal that really has none."], "caution": "Some of these results are doubtful; see the notes after them.", "structure": {"cell": {"a": 3.896, "c": 10.536}, "sites": [["Gd", "2d", "1/3", "2/3", 0.1266], ["C", "1a", 0, 0, 0], ["I", "2d", "1/3", "2/3", 0.6672]], "relaxed_in": "r²SCAN+rVV10", "before_relaxation": {"source": "a guess, made by putting other elements into a known structure and scaling its cell", "space_group": "P-3m1", "cell": {"a": 4.012, "c": 10.607}, "sites": [["Gd", "2d", "1/3", "2/3", 0.1408], ["C", "1a", 0, 0, 0], ["I", "2d", "1/3", "2/3", 0.6794]]}}, "values": {"formation_energy_eV_per_atom": -1.127, "energy_above_hull_meV_per_atom": 52, "cohesive_energy_eV_per_atom": 4.97, "band_gap_eV": 0.74, "gap_is_direct": false, "least_direct_gap_eV": 0.81, "density_g_per_cm3": 6.96, "volume_Å3_per_atom": 27.7, "magnetic_order": "antiferromagnetic", "kind_of_order_is_decided_in_this_method": false, "net_moment_μB_per_formula_unit": 0.0, "formation_energy_with_spin_orbit_eV_per_atom": -1.118, "band_gap_with_spin_orbit_eV": 0.53, "dimensions_of_bonding": 2, "is_polar": false, "nearest_neighbours_Å": {"Gd–C": 2.62, "Gd–I": 3.13}, "neighbours": {"Gd": "3 C at 2.62 Å, 3 I at 3.13 Å and 3 Gd at 3.49 Å [GdC₃I₃ octahedron, angles 77 to 96°]", "C": "6 Gd at 2.62 Å", "I": "3 Gd at 3.13 Å"}, "lowest_mixture_of_other_formulas": [{"formula": "Gd7C3I10", "space_group": "P-1", "share_of_atoms": 0.615, "formation_energy_eV_per_atom": -1.343, "structure_is_by_analogy": true}, {"formula": "Gd2CI", "space_group": "P6_3/mmc", "share_of_atoms": 0.308, "formation_energy_eV_per_atom": -0.939, "structure_is_from": "the Materials Project"}, {"formula": "Gd2C2I", "space_group": "C2/c", "share_of_atoms": 0.077, "formation_energy_eV_per_atom": -0.831, "structure_is_by_analogy": true}], "energy_above_that_mixture_meV_per_atom": 52}, "notes_on_the_results": {"notes": ["DFT reaches this structure both by itself and after a learned potential has taken the relaxation's first steps. No distortion of lower symmetry was looked for, except any that an order of spins or orbitals brings, so the crystal may be unstable against one.", "Through its 3 C and 3 I, Gd shares edges with 9 Gd, and corners with 3 Gd (Gd–C–Gd 180°).", "The strongest bonds, judged by their lengths, form layers, and the shortest contact between those is I–I at 4.18 Å.", "The formation energy is relative to ferromagnetic hcp Gd, graphite and solid I₂.", "The magnetic order is undecided, since the lowest states are too close to rank with confidence.", "The gap depends on the order: in r²SCAN+rVV10 and on the same k-points, another state, with a net moment of 14.0 μB per formula unit, has a gap that is 0.53 eV narrower.", "At its size, the gap in r²SCAN+rVV10 is typically 20 to 40% too narrow, by our tests, and can be under half the real one."]}, "run_times": {"relaxation_and_ground_state": ["The learned potential PET-OMat, first guess at the structure, which DFT may not use (5 atoms): 10 s on 4 vCPUs (AMD EPYC).", "r²SCAN+rVV10 single point, 10 runs (spin-polarised): from 10 s (5 atoms, 144 k-points, light settings) to 32 s (10 atoms, 98 k-points, light settings) on 4 vCPUs (Intel Xeon), summing to 3.1 min.", "r²SCAN+rVV10 single point, 5 runs (spin-polarised, light settings): from 8 s (10 atoms, 72 k-points) to 23 s (20 atoms, 48 k-points) on 16 vCPUs (Intel Xeon), summing to 65 s.", "r²SCAN+rVV10 relaxation, 4 runs (spin-polarised): from 16 s (5 atoms, 144 k-points, 7 steps) to 40 s (10 atoms, 200 k-points, 4 steps) on 16 vCPUs (Intel Xeon), summing to 95 s.", "r²SCAN+rVV10 relaxation (5 atoms, 144 k-points, spin-polarised, 2 steps): 13 s on 4 vCPUs (Intel Xeon).", "r²SCAN+rVV10 single point with band energies, 4 runs (10 atoms, spin-polarised): from 14 s (48 k-points, bands at 12 k-points) to 42 s (200 k-points, bands at 146 k-points) on 16 vCPUs (Intel Xeon), summing to 97 s.", "r²SCAN+rVV10+SOC single point with band energies, 2 runs (10 atoms, 48 k-points): 27 s (bands at 12 k-points) and 57 s (with a search for the band edges over many further k-points) on 16 vCPUs (Intel Xeon).", "Together these used 1.8 vCPU-hours."]}}